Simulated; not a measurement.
{"formula": "Ti2GaC", "space_group": "P6_3/mmc", "property": "surface energy and work function", "of": {"face": "(1 0 -1 0)", "termination": "Ti2Ga, with 2 C at 0.89 Å beneath it as cut"}, "method": {"name": "r²SCAN on a slab", "program": "dft", "known_error": "In our r²SCAN tests, work functions were 0.2 eV too low on average and up to 0.7 (37 faces of 16 crystals), and five elements' mean surface energies within 21% of measurement; compounds' are untested."}, "notes": ["The surface stress is rough: in our test on one face of a metal, it went from 0.8 to 1.9 N/m with the mesh and the thickness.", "The cut breaks 29.3 Ti–Ti (2.89 to 3.07 Å), 19.5 Ti–Ga (2.82 Å), 9.8 Ga–Ga (3.07 Å) and 9.8 Ti–C (2.11 Å) bonds per nm², for the two new faces together.", "The slab is bare and stoichiometric. A learned potential (PET-OMat) chose its cut and starting positions, from which r²SCAN relaxed it. A reconstruction may have been missed, and no other thickness was tried."], "caution": "Some of these results are doubtful; see the notes after them.", "values": {"surface_energy_J_per_m2": 2.63, "work_function_eV": 3.64, "tensile_surface_stress_averaged_over_directions_N_per_m": 2.3, "outer_atoms_move_out_from_slab_middle_A": {"Ti": -0.19, "Ga": -0.45}}, "structure": {"cell": {"a": 3.068, "c": 13.356}, "sites": [["Ti", "4f", "1/3", "2/3", 0.5855], ["Ga", "2c", "1/3", "2/3", 0.25], ["C", "2a", 0, 0, 0]], "relaxed_in": "r²SCAN", "starting_structure": "a calculated one from the Materials Project", "slab": {"atoms": 32, "thickness_A": 10.6, "surface_cell": {"a": 3.07, "b": 13.36, "gamma": 90.0}}}, "ground_state": {"method": "r²SCAN", "program": "dft", "energy_above_hull_meV_per_atom": 0, "magnetic_order": "none"}, "notes_on_the_results": {"notes": ["Relaxing moves Ga atoms by up to 1.5 Å, so the values are of a face that has rearranged, and may no longer end as it was cut."]}, "run_times": {"this_property": ["The learned potential PET-OMat, first guess at the structure, which DFT may not use (8 atoms): 9 s on 4 vCPUs (Intel Xeon).", "The learned potential PET-OMat, screening and relaxations of candidate slabs, 3 runs (at most 112 atoms): from 52 s (1 face) to 3.2 min (13 faces) on 16 vCPUs (Intel Xeon), summing to 5.5 min.", "r²SCAN relaxation in a fixed cell (8 atoms, 144 k-points, cell with vacuum, 4 steps): 38 s on 4 vCPUs (Intel Xeon).", "r²SCAN relaxation in a fixed cell, 3 runs (cell with vacuum, 4 steps): from 66 s (32 atoms, 36 k-points) to 4.5 min (64 atoms, 18 k-points) on 16 vCPUs (AMD EPYC), summing to 8.2 min.", "r²SCAN single point, 4 runs (8 atoms): from 50 s (1,620 k-points) to 4.4 min (1,800 k-points) on 4 vCPUs (Intel Xeon), summing to 9.6 min.", "r²SCAN single point, 4 runs: from 40 s (32 atoms, 90 k-points, cell with vacuum) to 3.6 min (64 atoms, 36 k-points, cell with vacuum) on 16 vCPUs, summing to 6.4 min.", "Together these used 6.1 vCPU-hours.", "These runs were for 4 cuts of its faces together."]}}